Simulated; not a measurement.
{"formula": "Fe3(AsO4)2(O2)4", "space_group": "P-1", "property": "refractive index and optical absorption", "method": {"name": "r²SCAN+U by independent particles, moved to HSE06's gap, without excitons, local fields, phonons or spin–orbit coupling", "program": "dft", "known_error": "We have no test on magnets, and in our tests on 54 other crystals with direct gaps over 1.2 eV, it missed the refractive index measured below the gap by 3% on average."}, "notes": ["In a magnet one shift for all transitions is crude, and those within an ion's own shell, which colour many such crystals, are missing.", "Local fields, which are strong in an O–O pair, would lower the index most along its bond, and can halve the birefringence.", "The onsets share the error of HSE06's gap. In our tests on 44 magnetic insulators of 3d metals, HSE06 missed the measured gap, mostly an edge of absorption, by 0.7 eV on average, and was usually too wide.", "The remaining notes are on the crystal's structure and ground state.", "A non-collinear magnetic order, of which none was calculated, may be lower.", "In our tests on oxides, the gap in r²SCAN with a U missed measured ones by 0.5 eV on average, and was about as often too wide as too narrow.", "r²SCAN+U can choose the wrong magnetic order, or give one to a crystal that really has none."], "caution": "Some of these results are doubtful; see the notes after them.", "structure": {"cell": {"a": 4.716, "b": 7.213, "c": 7.915, "alpha": 99.16, "beta": 93.34, "gamma": 102.89}, "sites": [["Fe", "1a", 0, 0, 0], ["Fe", "2i", 0.0314, 0.6545, 0.3898], ["As", "2i", 0.4514, 0.3097, 0.3147], ["O", "2i", 0.0222, 0.0841, 0.661], ["O", "2i", 0.082, 0.7128, 0.0294], ["O", "2i", 0.1484, 0.3831, 0.3873], ["O", "2i", 0.1898, 0.0887, 0.7962], ["O", "2i", 0.2298, 0.6982, 0.1595], ["O", "2i", 0.3257, 0.4964, 0.7403], ["O", "2i", 0.3478, 0.138, 0.1397], ["O", "2i", 0.3997, 0.7754, 0.5243]], "relaxed_in": "r²SCAN+U (U = 2.5 eV on Fe)", "starting_structure": "a calculated one from the Alexandria database"}, "values": {"refractive_index_at_long_wavelengths": 2.44, "electronic_permittivity": 6.19, "refractive_index_at_589_nm": 1.97, "refractive_index_at_589_nm_by_polarisation": {"at 24° from b": 1.77, "at 31° from a": 2.05, "at 46° from c": 2.08}, "birefringence_at_long_wavelengths": 1.093, "birefringence_at_589_nm": 0.314, "abbe_number": null, "onset_of_direct_absorption_at_1_per_μm_eV": 1.13, "onset_above_band_gap_eV": 0.01, "onset_of_direct_absorption_at_10_per_μm_eV": 1.13, "direct_absorption_at_589_nm_per_μm": 4.3, "efficiency_of_an_ideal_solar_cell_0.5_μm_thick_by_direct_absorption_percent": 33.0}, "ground_state": {"method": "r²SCAN+U", "program": "dft", "energy_above_hull_meV_per_atom": 151, "magnetic_order": "antiferromagnetic", "kind_of_order_is_decided_in_this_method": null}, "notes_on_the_results": {"notes": ["Every transition is moved up by 0.45 eV, which makes the least direct gap 1.13 eV, as in HSE06. That is also its band gap, to within 0.02 eV.", "The transition across r²SCAN+U's least direct gap is weak: its Kane energy 2|p|²/m is 0.30 eV, as a mean over polarisations. No transition at that point up to 3.0 eV higher has a mean Kane energy of 1 eV. But absorption is strong just above that gap, so the transition across the least direct gap doesn't describe the edge.", "Some polarisation reaches 1 per μm at 1.13 eV, and at 1.39 eV all of them do, a spread of 0.26 eV. The first polarisation lies at 21° from b and the last at 28° from a, 86° apart.", "Up to 8 eV, the mean ε₂, smoothed by 0.1 eV, has 6 peaks, of which the lowest in energy and the most prominent are 8.2 at 1.2 eV, 4.2 at 3.0 eV, 2.7 at 5.3 eV and 2.2 at 7.3 eV.", "Light of 589 nm lies above the direct gap, so the index there is the real part of a complex one, which we haven't tested and which can change fast with the wavelength. The mean index rises by 0.4329 from 656 to 486 nm, for an Abbe number of 2.3, which doesn't count, since the crystal absorbs at or near those wavelengths.", "The mean indices, the absorption, its onsets and the efficiency are from n and k averaged over the three principal polarisations, whose permittivities are the eigenvalues of the complex tensor. The electronic permittivity is the mean of those eigenvalues in the static limit, and so needn't be the mean index squared. At 589 nm the three polarisations have indices of 1.77, 2.06 and 2.08, and coefficients 4πk/λ of 1.8, 0.89 and 10 per μm. The onsets that are given for single polarisations are for linear ones, which needn't be these. Where the polarisations differ much, a real film or powder can be far from their mean, depending on its grains' size and orientation.", "Sunlight (AM1.5G) offers 43.8 mA/cm² above the band gap of 1.12 eV, of which a film 500 nm thick on a mirror, with no reflection at its front, absorbs 43.3. With only the radiative loss of a perfect absorber with that gap, a film's efficiency would be 33.0%.", "The remaining notes are on the crystal's structure and ground state.", "The crystal's relaxation began in space group C2/m with 21 atoms in the primitive cell, and didn't keep that symmetry.", "Another structure of this formula, one from the Materials Project in space group P1, lies 9 meV per atom below the crystal.", "The crystal holds O₂ or O₃ units that are hardly reduced. They gain from oxygen's fitted energy without having reacted, so it looks more stable than it is.", "Against the structure on which the magnetic orders were first compared, the lowest one's relaxation strains the crystal by up to 3.2% and shifts atoms by up to 0.12 Å."]}, "run_times": {"this_property": ["HSE06 single point with band energies, 2 runs (42 atoms, 18 k-points, bands at 9 k-points, spin-polarised): 29 to 33 min each on 32 vCPUs (Intel Xeon).", "PBEsol+U single point (42 atoms, 6 k-points, spin-polarised): 12 s on 4 vCPUs (Intel Xeon).", "PBEsol+U single point (42 atoms, 6 k-points, spin-polarised): 23 s on 16 vCPUs (Intel Xeon).", "PBEsol+U search for the lowest filling of the orbitals (42 atoms, 6 k-points, spin-polarised, light settings): 46 s on 4 vCPUs (Intel Xeon).", "r²SCAN+U single point with independent-particle optics, 2 runs (42 atoms, 84 k-points, spin-polarised): 5.6 min (1 k-point for the optics, 83 empty bands) and 2.4 h (146 empty bands, k·p interpolation between the k-points) on 16 vCPUs (Intel Xeon).", "Together these used 74 vCPU-hours."]}}